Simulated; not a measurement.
{"material": "Re(0001) on LiF(001) (rock salt structure)", "family": "metal films on oxides and halides", "design": {"metal": "Re(0001)", "substrate": "LiF(001)"}, "interface": "Re(0001) on LiF(001) (rock salt structure)", "metal_structure": "hcp", "model": "A clean film on a clean face, at 0 K. It is strained to a common cell with at least six of its atoms to a layer, and never to a smaller one or a multiple of that, even where the two lattices match, so it usually meets the face at many different sites. The work of adhesion is the work to part them, or twice the metal's surface energy if that is less. The contact angle follows from it by the Young–Dupré equation.", "method": "r²SCAN+rVV10 with PAW at 450 eV, in the DFT code. The learned potential PET-MAD searched for the face's reconstruction and the film's placing, and DFT relaxed the lowest that it found, with the ceramic's lower half held and the film's outer layers rigid. There is no dipole correction. Each material's crystal and surface energy, and an insulator's band edges, were calculated once beforehand, and aren't among this design's timed runs.", "check_against_measurements": {"summary": "The work of adhesion was compared with published wetting, mostly read at second hand (Harding 1970, Ogino 1973, Li 1992, Gladkikh 2015, and others). Nearly all is of liquid drops, whose works were divided by 0.78, the median ratio of the liquids' measured tensions to the calculated surface energies. On 46 pairs, changes were 0.73 J/m² off, against 0.84 for predicting none, but changes of substrate alone were no better than predicting none, and Fe, Co and Ni on silica came out about 1 J/m² too low. So the least change is supported only for a change of metal. A single contact angle, fitted to all pairs, does better, at 0.60. Pairs that reacted in the laboratory were left out, though some are allowed here, such as Ti on MgO. The angle was not scored, and the height and the barrier are unchecked. Three pairs that were found later, on Y₂O₃ and BaTiO₃, were missed by 0.4 to 0.6 J/m², and leave those figures nearly as they are. Only 16 of the listed crystals were compared, so the rest are unchecked, as are films of Sb, Bi and compounds.", "properties": {"work of adhesion": {"bar": "missed, with an error in a change of 0.73 J/m² where at most 0.45 was allowed, and 73% of signs right where 80% were needed", "least_change_taken_as_resolved": "0.8 J/m²"}}, "failed": {"a work of adhesion's change between two substrates": "an error in a change of 0.68 J/m², against a bar of 0.45 and 0.60 for predicting no change"}}, "work_of_adhesion_J_per_m2": 0.42, "work_to_part_J_per_m2": 0.42, "work_to_part_before_sides_relax_J_per_m2": 0.46, "work_to_part_by_PET_MAD_J_per_m2": 0.37, "given_back_as_sides_relax_J_per_m2": {"film": 0.02, "ceramic": 0.02}, "contact_angle_degrees": 150, "metal_surface_energy_J_per_m2": 3.21, "ceramic_surface_energy_mean_of_both_faces_J_per_m2": 0.54, "first_layer_above_highest_ceramic_atom_angstrom": 2.83, "first_layer_to_nearest_ceramic_atom": {"Re–F": {"least_angstrom": 2.73, "mean_angstrom": 3.2, "film_atoms": 12, "film_atoms_near_the_least": 2, "near_means_within_angstrom": 0.35}, "Re–Li": {"least_angstrom": 3.16, "mean_angstrom": 3.29, "film_atoms": 12, "film_atoms_near_the_least": 12, "near_means_within_angstrom": 0.35}}, "in_the_top_angstrom_of_a_cell_of_the_bare_face": "1 F and 1 Li", "area_angstrom2": 78.9, "film_principal_strains": [0.0554, -0.0501], "angle_as_laid_between_film_shortest_in_plane_bond_and_face_shortest_repeat_degrees": 14.0, "k_mesh": [3, 3, 1], "electron_barrier_with_HSE06_edges_eV": 6.39, "ceramic_HSE06_gap_on_its_mesh_eV": 11.8, "barrier_range_over_the_middle_atoms_eV": 0.09, "barrier_definition": "The bulk's HSE06 conduction edge, lined up on the electrostatic potential at the slab's middle atoms, less the slab's r²SCAN+rVV10 Fermi level. The range is the span of those atoms' line-ups. That span is between single sites of a thin, relaxed slab, and isn't the mean's error. In 173 test designs the innermost atoms alone moved the mean by at most about 0.25 eV.", "bulk_HSE06_and_r2SCAN_edges_seconds_on_16_CPUs": 9, "structure_relaxed_by_PET_MAD": {"cell_angstrom": [[-5.619, 5.619, 0.0], [-8.428, -5.619, 0.0], [0.0, 0.0, 28.539]], "elements": ["F", "F", "F", "F", "F", "F", "F", "F", "F", "F", "Li", "Li", "Li", "Li", "Li", "Li", "Li", "Li", "Li", "Li", "F", "F", "F", "F", "F", "F", "F", "F", "F", "F", "Li", "Li", "Li", "Li", "Li", "Li", "Li", "Li", "Li", "Li", "F", "F", "F", "F", "F", "F", "F", "F", "F", "F", "Li", "Li", "Li", "Li", "Li", "Li", "Li", "Li", "Li", "Li", "F", "F", "F", "F", "F", "F", "F", "F", "F", "F", "Li", "Li", "Li", "Li", "Li", "Li", "Li", "Li", "Li", "Li", "F", "F", "F", "F", "F", "F", "F", "F", "F", "F", "Li", "Li", "Li", "Li", "Li", "Li", "Li", "Li", "Li", "Li", "Re", "Re", "Re", "Re", "Re", "Re", "Re", "Re", "Re", "Re", "Re", "Re", "Re", "Re", "Re", "Re", "Re", "Re", "Re", "Re", "Re", "Re", "Re", "Re", "Re", "Re", "Re", "Re", "Re", "Re", "Re", "Re", "Re", "Re", "Re", "Re", "Re", "Re", "Re", "Re", "Re", "Re", "Re", "Re", "Re", "Re", "Re", "Re"], "positions_angstrom": [[-9.834, 1.407, 5.5], [-7.024, -1.403, 5.5], [-7.024, 1.407, 5.5], [-7.024, 4.216, 5.5], [-4.215, -1.403, 5.5], [-4.215, 1.407, 5.5], [-12.643, -1.403, 5.5], [-9.834, -4.212, 5.5], [-9.834, -1.403, 5.5], [-7.024, -4.212, 5.5], [-11.238, 0.003, 5.559], [-8.428, -2.807, 5.559], [-8.428, 0.003, 5.559], [-8.428, 2.812, 5.559], [-5.619, -2.807, 5.559], [-5.619, 0.003, 5.559], [-5.619, 2.812, 5.559], [-2.809, 0.003, 5.559], [-11.238, -2.807, 5.559], [-8.428, -5.616, 5.559], [-11.238, 0.002, 7.512], [-8.428, -2.808, 7.512], [-8.428, 0.002, 7.512], [-8.428, 2.812, 7.512], [-5.619, -2.808, 7.512], [-5.619, 0.002, 7.512], [-5.619, 2.812, 7.512], [-2.809, 0.002, 7.512], [-11.238, -2.808, 7.512], [-8.428, -5.617, 7.512], [-9.833, 1.407, 7.5], [-7.023, -1.403, 7.5], [-7.023, 1.407, 7.5], [-7.023, 4.216, 7.5], [-4.214, -1.403, 7.5], [-4.214, 1.407, 7.5], [-12.642, -1.403, 7.5], [-9.833, -4.212, 7.5], [-9.833, -1.403, 7.5], [-7.023, -4.212, 7.5], [-9.833, 1.405, 9.497], [-7.024, -1.405, 9.497], [-7.024, 1.405, 9.497], [-7.024, 4.214, 9.497], [-4.214, -1.405, 9.497], [-4.214, 1.405, 9.497], [-4.214, 4.214, 9.497], [-1.405, 1.405, 9.497], [-9.833, -1.405, 9.497], [-7.024, -4.214, 9.497], [-11.238, 0.0, 9.497], [-8.428, -2.81, 9.497], [-8.428, 0.0, 9.497], [-8.428, 2.81, 9.497], [-5.619, -2.81, 9.497], [-5.619, 0.0, 9.497], [-5.619, 2.81, 9.497], [-2.81, 0.0, 9.497], [-2.81, 2.81, 9.497], [0.0, 0.0, 9.497], [-11.235, 0.005, 11.507], [-8.424, -2.805, 11.504], [-8.4, 0.021, 11.523], [-8.44, 2.842, 11.567], [-5.591, -2.771, 11.556], [-5.568, 0.002, 11.613], [-5.609, 2.772, 11.565], [-2.865, -0.003, 11.603], [-2.837, 2.778, 11.544], [-5.643, 5.6, 11.512], [-9.844, 1.407, 11.486], [-7.032, -1.418, 11.488], [-7.019, 1.399, 11.494], [-7.03, 4.221, 11.495], [-4.222, -1.405, 11.388], [-4.207, 1.409, 11.392], [-4.208, 4.217, 11.482], [-1.398, 1.419, 11.486], [-9.832, -1.399, 11.471], [-7.03, -4.219, 11.471], [-9.846, 1.433, 13.521], [-7.046, -1.456, 13.541], [-6.992, 1.379, 13.568], [-7.053, 4.229, 13.546], [-4.3, -1.385, 13.996], [-4.106, 1.44, 13.988], [-4.206, 4.202, 13.499], [-1.383, 1.443, 13.494], [-9.819, -1.365, 13.461], [-7.043, -4.254, 13.462], [-11.241, 0.004, 13.474], [-8.432, -2.816, 13.473], [-8.437, 0.003, 13.462], [-8.421, 2.803, 13.509], [-5.675, -2.866, 13.542], [-5.676, -0.061, 13.578], [-5.621, 2.825, 13.509], [-2.747, 0.069, 13.563], [-2.762, 2.87, 13.524], [0.009, -0.006, 13.457], [-14.616, 5.206, 16.458], [-12.044, 6.171, 16.44], [-9.465, 7.113, 16.294], [-15.296, 2.41, 16.421], [-12.714, 3.382, 16.4], [-10.124, 4.27, 16.298], [-7.543, 5.225, 16.461], [-13.408, 0.567, 16.432], [-10.839, 1.46, 16.418], [-8.266, 2.39, 16.492], [-11.336, 8.986, 16.471], [-17.188, 4.295, 16.421], [-15.642, 3.972, 18.562], [-13.051, 4.91, 18.564], [-10.463, 5.851, 18.475], [-7.915, 6.803, 18.536], [-13.754, 2.12, 18.547], [-11.172, 3.063, 18.504], [-8.626, 3.985, 18.554], [-6.035, 4.922, 18.577], [-11.891, 0.23, 18.554], [-14.948, 6.775, 18.581], [-12.357, 7.711, 18.593], [-9.78, 8.634, 18.531], [-14.594, 5.228, 20.814], [-12.019, 6.165, 20.814], [-9.443, 7.101, 20.814], [-15.296, 2.419, 20.814], [-12.721, 3.355, 20.814], [-10.146, 4.292, 20.814], [-7.57, 5.228, 20.814], [-13.423, 0.546, 20.814], [-10.848, 1.482, 20.814], [-8.273, 2.419, 20.814], [-11.316, 8.974, 20.814], [-17.169, 4.292, 20.814], [-15.687, 3.98, 23.039], [-13.111, 4.916, 23.039], [-10.536, 5.853, 23.039], [-7.96, 6.789, 23.039], [-13.814, 2.107, 23.039], [-11.238, 3.043, 23.039], [-8.663, 3.98, 23.039], [-6.088, 4.916, 23.039], [-11.941, 0.234, 23.039], [-14.984, 6.789, 23.039], [-12.409, 7.726, 23.039], [-9.834, 8.662, 23.039]]}, "structure_relaxed_by_DFT": {"cell_angstrom": [[-5.619, 5.619, 0.0], [-8.428, -5.619, 0.0], [0.0, 0.0, 28.539]], "elements": ["F", "F", "F", "F", "F", "F", "F", "F", "F", "F", "Li", "Li", "Li", "Li", "Li", "Li", "Li", "Li", "Li", "Li", "F", "F", "F", "F", "F", "F", "F", "F", "F", "F", "Li", "Li", "Li", "Li", "Li", "Li", "Li", "Li", "Li", "Li", "F", "F", "F", "F", "F", "F", "F", "F", "F", "F", "Li", "Li", "Li", "Li", "Li", "Li", "Li", "Li", "Li", "Li", "F", "F", "F", "F", "F", "F", "F", "F", "F", "F", "Li", "Li", "Li", "Li", "Li", "Li", "Li", "Li", "Li", "Li", "F", "F", "F", "F", "F", "F", "F", "F", "F", "F", "Li", "Li", "Li", "Li", "Li", "Li", "Li", "Li", "Li", "Li", "Re", "Re", "Re", "Re", "Re", "Re", "Re", "Re", "Re", "Re", "Re", "Re", "Re", "Re", "Re", "Re", "Re", "Re", "Re", "Re", "Re", "Re", "Re", "Re", "Re", "Re", "Re", "Re", "Re", "Re", "Re", "Re", "Re", "Re", "Re", "Re", "Re", "Re", "Re", "Re", "Re", "Re", "Re", "Re", "Re", "Re", "Re", "Re"], "positions_angstrom": [[-9.834, 1.407, 5.5], [-7.024, -1.403, 5.5], [-7.024, 1.407, 5.5], [-7.024, 4.216, 5.5], [-4.215, -1.403, 5.5], [-4.215, 1.407, 5.5], [-12.643, -1.403, 5.5], [-9.834, -4.212, 5.5], [-9.834, -1.403, 5.5], [-7.024, -4.212, 5.5], [-11.238, 0.003, 5.559], [-8.428, -2.807, 5.559], [-8.428, 0.003, 5.559], [-8.428, 2.812, 5.559], [-5.619, -2.807, 5.559], [-5.619, 0.003, 5.559], [-5.619, 2.812, 5.559], [-2.809, 0.003, 5.559], [-11.238, -2.807, 5.559], [-8.428, -5.616, 5.559], [-11.238, 0.002, 7.512], [-8.428, -2.808, 7.512], [-8.428, 0.002, 7.512], [-8.428, 2.812, 7.512], [-5.619, -2.808, 7.512], [-5.619, 0.002, 7.512], [-5.619, 2.812, 7.512], [-2.809, 0.002, 7.512], [-11.238, -2.808, 7.512], [-8.428, -5.617, 7.512], [-9.833, 1.407, 7.5], [-7.023, -1.403, 7.5], [-7.023, 1.407, 7.5], [-7.023, 4.216, 7.5], [-4.214, -1.403, 7.5], [-4.214, 1.407, 7.5], [-12.642, -1.403, 7.5], [-9.833, -4.212, 7.5], [-9.833, -1.403, 7.5], [-7.023, -4.212, 7.5], [-9.833, 1.405, 9.497], [-7.024, -1.405, 9.497], [-7.024, 1.405, 9.497], [-7.024, 4.214, 9.497], [-4.214, -1.405, 9.497], [-4.214, 1.405, 9.497], [-4.214, 4.214, 9.497], [-1.405, 1.405, 9.497], [-9.833, -1.405, 9.497], [-7.024, -4.214, 9.497], [-11.238, 0.0, 9.497], [-8.428, -2.81, 9.497], [-8.428, 0.0, 9.497], [-8.428, 2.81, 9.497], [-5.619, -2.81, 9.497], [-5.619, 0.0, 9.497], [-5.619, 2.81, 9.497], [-2.81, 0.0, 9.497], [-2.81, 2.81, 9.497], [0.0, 0.0, 9.497], [-11.24, 0.003, 11.47], [-8.428, -2.81, 11.469], [-8.42, 0.01, 11.476], [-8.443, 2.828, 11.503], [-5.609, -2.792, 11.496], [-5.598, -0.004, 11.518], [-5.617, 2.796, 11.497], [-2.834, -0.006, 11.515], [-2.818, 2.8, 11.487], [-5.631, 5.611, 11.475], [-9.844, 1.406, 11.488], [-7.026, -1.412, 11.491], [-7.022, 1.4, 11.494], [-7.027, 4.219, 11.492], [-4.224, -1.402, 11.463], [-4.207, 1.408, 11.499], [-4.208, 4.215, 11.48], [-1.405, 1.412, 11.481], [-9.834, -1.403, 11.476], [-7.027, -4.216, 11.479], [-9.856, 1.417, 13.463], [-7.036, -1.435, 13.469], [-7.027, 1.39, 13.468], [-7.034, 4.224, 13.473], [-4.248, -1.398, 13.679], [-4.195, 1.413, 13.566], [-4.202, 4.214, 13.463], [-1.395, 1.431, 13.462], [-9.824, -1.381, 13.437], [-7.04, -4.238, 13.449], [-11.243, 0.002, 13.434], [-8.431, -2.813, 13.43], [-8.427, 0.005, 13.415], [-8.439, 2.822, 13.439], [-5.644, -2.821, 13.473], [-5.623, -0.01, 13.484], [-5.61, 2.794, 13.436], [-2.812, 0.029, 13.48], [-2.794, 2.828, 13.458], [-0.009, -0.011, 13.419], [-14.609, 5.192, 16.548], [-12.029, 6.16, 16.53], [-9.452, 7.088, 16.433], [-15.29, 2.4, 16.504], [-12.695, 3.376, 16.499], [-10.106, 4.286, 16.4], [-7.526, 5.226, 16.523], [-13.381, 0.568, 16.533], [-10.816, 1.466, 16.491], [-8.254, 2.394, 16.565], [-11.314, 8.971, 16.564], [-17.178, 4.266, 16.499], [-15.621, 3.971, 18.604], [-13.033, 4.912, 18.623], [-10.46, 5.843, 18.545], [-7.897, 6.792, 18.572], [-13.732, 2.124, 18.61], [-11.151, 3.059, 18.556], [-8.589, 3.995, 18.584], [-5.998, 4.942, 18.642], [-11.851, 0.247, 18.605], [-14.907, 6.792, 18.622], [-12.32, 7.729, 18.66], [-9.754, 8.654, 18.592], [-14.622, 5.218, 20.874], [-12.047, 6.155, 20.874], [-9.472, 7.091, 20.874], [-15.325, 2.409, 20.874], [-12.75, 3.345, 20.874], [-10.174, 4.282, 20.874], [-7.599, 5.218, 20.874], [-13.452, 0.536, 20.874], [-10.876, 1.472, 20.874], [-8.301, 2.409, 20.874], [-11.345, 8.964, 20.874], [-17.198, 4.282, 20.874], [-15.715, 3.97, 23.099], [-13.14, 4.906, 23.099], [-10.564, 5.842, 23.099], [-7.989, 6.779, 23.099], [-13.842, 2.096, 23.099], [-11.267, 3.033, 23.099], [-8.691, 3.97, 23.099], [-6.116, 4.906, 23.099], [-11.969, 0.224, 23.099], [-15.013, 6.779, 23.099], [-12.437, 7.716, 23.099], [-9.862, 8.652, 23.099]]}, "run_times": ["search of a film's placings with PET-MAD (148 atoms): 91 s on 16 vCPUs (AMD EPYC).", "r²SCAN+rVV10 relaxation of a slab, 5 runs (48 to 148 atoms): 45 to 437 s each on 16 vCPUs (AMD EPYC).", "r²SCAN+rVV10 levels of a slab (148 atoms): 72 s on 16 vCPUs (AMD EPYC)."]}